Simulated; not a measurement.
{"formula": "NpPd2Au3", "space_group": "Imm2", "property": "plasma frequency and Fermi velocity", "method": {"name": "r²SCAN", "program": "The DFT code and BoltzTraP2 26.3.1", "known_error": "In our tests on 28 metals, its plasma frequencies missed the measured ones by 13% in the median and were mostly too high, most of all in the magnets Fe and FeSn, at 1.7 and 2.6 times the measured."}, "notes": ["BoltzTraP2 interpolated the bands from 242 irreducible k-points. The sums over the Fermi surface are at 300 K, without spin–orbit coupling. The plasma frequency is Drude's, unscreened. All electrons are taken to have one mean free path λ, which isn't calculated. Correlations that make electrons heavier are left out.", "In reality an actinide's 5f bands are much changed by spin–orbit coupling and by correlation, which are left out, so these figures are only a rough guide wherever those bands reach the Fermi level.", "These are the figures of the magnetic order that is given, and can change much with that order.", "The remaining notes are on the crystal's structure and ground state.", "A partly filled 5f shell has several states in r²SCAN, and a calculation can end in one that is up to 0.1 eV per atom above the lowest, with another gap and another ranking of the magnetic orders. In our tests, r²SCAN's volumes for metals with moments on uranium, plutonium or americium ran from 6% too small to 15% too large.", "The ground state's moments on neptunium are the spins alone, without the orbital moments that spin–orbit coupling brings. The real moments on neptunium, and their order, may be quite different, and in many such metals they vanish.", "DFT can miss strong correlation in the 5f bands of neptunium, so the real states at the Fermi level may be quite different.", "r²SCAN can give a metal moments that are too large, or that the real one lacks, and can choose the wrong order."], "caution": "The crystal's structure or ground state is in some doubt; see the notes after the results.", "structure": {"cell": {"a": 5.408, "b": 5.479, "c": 7.64}, "sites": [["Np", "2a", 0, 0, 0], ["Pd", "4d", 0, 0.2497, 0.3721], ["Au", "2b", 0, 0.5, 0.7445], ["Au", "4c", 0.2492, 0, 0.6209]], "relaxed_in": "r²SCAN", "starting_structure": "a guess, made by putting other elements into another crystal's structure, and relaxing or resizing it with learned potentials"}, "values": {"plasma_frequency_eV": 2.95, "rms_fermi_velocity_1e5_m_per_s": 5.71, "resistivity_times_mean_free_path_1e-16_ohm_m2": 33.0, "lowest_plasma_frequency_eV": 2.54, "highest_plasma_frequency_eV": 3.31, "resistivity_times_mean_free_path_along_best_axis_1e-16_ohm_m2": 27.1, "resistivity_times_mean_free_path_along_worst_axis_1e-16_ohm_m2": 42.3}, "ground_state": {"method": "r²SCAN", "program": "dft", "energy_above_hull_meV_per_atom": 0, "magnetic_order": "antiferromagnetic", "kind_of_order_is_decided_in_this_method": false}, "notes_on_the_results": {"notes": ["The plasma frequency is 3.31 eV along a, 2.95 along c and 2.54 along b, with a root mean square of 2.95. On their own k-mesh, these sums have 0.19 states per eV and atom at the Fermi level.", "The resistivity times λ is 27.1 × 10⁻¹⁶ Ω m² along a, 32.9 along c and 42.3 along b, with a harmonic mean of 33.0.", "The remaining notes are on the crystal's structure and ground state.", "Spin–orbit coupling takes the ground state's density of states at the Fermi level from 0.20 to 0.24 per eV per atom.", "Its orders lie further apart than couplings of spins could put them, mostly by their fillings of the 5f orbitals, so the order is in doubt."]}, "run_times": {"this_property": ["r²SCAN single point with band energies, 3 runs (12 atoms, 405 k-points, spin-polarised): from 17 min (bands at 242 k-points) to 20 min (bands at 104 k-points) on 16 vCPUs (Intel Xeon), summing to 55 min.", "BoltzTraP2, band interpolation and Boltzmann transport, 2 runs (12 atoms): 7 s (14 bands, 104 irreducible k-points) and 7 s (16 bands, 242 irreducible k-points) on 4 vCPUs (AMD EPYC).", "Together these used 15 vCPU-hours."]}}